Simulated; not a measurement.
{"formula": "CsTlNbBr6", "space_group": "C2/c", "property": "Bader charges", "method": {"name": "r²SCAN+rVV10, with Bader's analysis of the density", "program": "our DFT code", "known_error": "In our tests on over 100 crystals, our DFT code's and VASP's mean charges of an element differed by 0.01 e in the median, and by about 0.3 e at most, in perchlorates, where our DFT code's match a calculation with all the electrons."}, "notes": ["A Bader charge is not an oxidation state: in a salt it's usually smaller, and in an alloy it also counts how the atoms share the space.", "Our own script averages the atoms' charges, and gives any maximum of the density on a bond between two like atoms of a non-metal or metalloid to those atoms.", "The values leave out spin–orbit coupling.", "The remaining notes are on the crystal's structure and ground state.", "Without a U, the gap in r²SCAN+rVV10 of a compound with moments on an open d shell can be several times too narrow.", "r²SCAN+rVV10 can choose the wrong magnetic order, or give one to a crystal that really has none."], "caution": "The crystal's structure or ground state is in some doubt; see the notes after the results.", "values": {"mean_charges_e": {"Cs": 0.87, "Tl": 0.68, "Nb": 1.98, "Br": -0.59}, "mean_basin_volumes_Å3": {"Cs": 40.6, "Tl": 34.4, "Nb": 13.4, "Br": 38.7}}, "structure": {"cell": {"a": 8.681, "b": 11.274, "c": 13.771, "beta": 95.61}, "sites": [["Cs", "4a", 0, 0, 0], ["Tl", "4e", 0, 0.2581, 0.25], ["Nb", "4e", 0, 0.6532, 0.25], ["Br", "8f", 0.1561, 0.4882, 0.3448], ["Br", "8f", 0.1783, 0.192, 0.8459], ["Br", "8f", 0.1792, 0.3385, 0.6127]], "relaxed_in": "r²SCAN+rVV10", "starting_structure": "a calculated one from the Alexandria database"}, "ground_state": {"method": "r²SCAN+rVV10", "program": "our DFT code", "energy_above_hull_meV_per_atom": 98, "magnetic_order": "ferromagnetic", "kind_of_order_is_decided_in_this_method": false}, "notes_on_the_results": {"notes": ["The basins leave out 4% of the cell, where the density is under 0.001 electrons per bohr³.", "The remaining notes are on the crystal's structure and ground state.", "The crystal's relaxation began in space group P-31c with 18 atoms in the primitive cell, and didn't keep that symmetry.", "The magnetic order is undecided, since the lowest states are too close to rank with confidence."]}, "run_times": {"this_property": ["Our DFT code, r²SCAN+rVV10 single point with Bader charges (36 atoms, 36 k-points, spin-polarised): 2.8 min on 16 vCPUs (Intel Xeon)."]}}